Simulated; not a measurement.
{"formula": "Cs3Cu2Cl7", "space_group": "Ccce", "property": "orbital make-up of the electronic states", "method": {"name": "r²SCAN+U+rVV10 (U = 3 eV on Cu), with Löwdin's projections of the states", "program": "our DFT code", "known_error": "In our tests on eleven compounds of Cr to Ni, VASP's U, which acts on other orbitals than our DFT code's, gave the d states 1 to 9 points more of the valence edge, in one made the lowest empty state another band's, and moved the d states' centre up by up to 0.4 eV and the anion's p down by up to 0.6 in the five where those were compared, while another choice of orbitals often changes a share by 10 to 60% of itself."}, "notes": ["Our DFT code projects the states on free atoms' orbitals, made orthogonal by Löwdin's method, and our own script averages over energy, so counts and shares are approximate.", "A shell's centre is the mean energy of the middle 80% of its filled states, over all its element's atoms, and its marks are the means around their 10% and 90% points. Its count includes its share of the bonds, so a formally empty shell has one too.", "Energies are from the valence-band top, and states are counted down to −12 eV, or −17 for Cs 5p and Cl 3p. A shell may have gaps between its marks, so its centre is a mean and needn't be a level. Weight in a distant band can pull a mark far out, and the centre too.", "The U lowers the filled states of the shell that it acts on and raises the empty ones, so these figures depend on its size.", "The shares of the highest filled and the lowest empty state are means over any states that are degenerate with them. Those within 0.3 eV can differ, since a flatter band nearby can outweigh that state.", "The rest of the states lies in shells that aren't named, such as most elements' outer s, or in no orbital, as between the atoms. Most metals' empty p shells aren't projected on, so their neighbours' counts and shares take in part of that weight.", "The empty d shell of Cs isn't projected on, so the other atoms' shares take in part of that weight.", "These states are calculated without spin–orbit coupling, which would split Cs 5p.", "The remaining notes are on the crystal's structure and ground state.", "In our tests on five chlorides and bromides, the gap in r²SCAN with a U was up to 1.5 eV too narrow.", "r²SCAN+U+rVV10 can choose the wrong magnetic order, or give one to a crystal that really has none."], "caution": "The crystal's structure or ground state is in some doubt; see the notes after the results.", "values": {"filled_shells": {"Cs 5p": {"electrons_per_atom": 6.0, "centre_eV": -6.31, "lower_mark_eV": -6.6, "upper_mark_eV": -5.5}, "Cu 3d": {"electrons_per_atom": 9.4, "centre_eV": -3.3, "lower_mark_eV": -4.6, "upper_mark_eV": -1.4}, "Cl 3p": {"electrons_per_atom": 5.6, "centre_eV": -1.63, "lower_mark_eV": -3.9, "upper_mark_eV": -0.6}}, "shares_within_0.3_eV_of_the_valence_band_top_percent": {"Cl 3p": 83, "Cu 3d": 14, "the rest": 3}, "shares_within_0.3_eV_of_the_conduction_band_bottom_percent": {"Cu 3d": 50, "Cl 3p": 45, "the rest": 4}, "shares_of_the_highest_filled_state_percent": {"Cl 3p": 77, "Cu 3d": 20, "the rest": 3}, "shares_of_the_lowest_empty_state_percent": {"Cu 3d": 51, "Cl 3p": 45, "the rest": 4}}, "structure": {"origin_choice": 2, "cell": {"a": 7.287, "b": 25.693, "c": 7.287}, "sites": [["Cs", "4a", 0, 0.25, 0.25], ["Cs", "8f", 0, 0.0693, 0.25], ["Cu", "8f", 0, 0.6562, 0.25], ["Cl", "4b", 0, 0.25, 0.75], ["Cl", "8f", 0, 0.5652, 0.25], ["Cl", "16i", 0.2176, 0.1581, 0.5324]], "relaxed_in": "r²SCAN+U+rVV10 (U = 3 eV on Cu)", "starting_structure": "a guess, made by putting other elements into another crystal's structure, and relaxing or resizing it with learned potentials"}, "ground_state": {"method": "r²SCAN+U+rVV10", "program": "our DFT code", "energy_above_hull_meV_per_atom": 3, "magnetic_order": "antiferromagnetic"}, "notes_on_the_results": {"notes": ["The highest energy at which Cs 5p holds most of the states is −5.83 eV, and the next band begins 0.55 eV above that.", "The remaining notes are on the crystal's structure and ground state.", "The electrons with a U may settle in several states, and this is the lowest that a search found in this cell."]}, "run_times": {"this_property": ["Our DFT code, r²SCAN+U+rVV10 single point with density of states (24 atoms, 4×4×4 k-mesh, 8×8×8 k-mesh for the density of states, spin-polarised): 15 min on 16 vCPUs (Intel Xeon)."]}}